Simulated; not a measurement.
{"formula": "K2NaScF6", "space_group": "Fm-3m", "property": "large polarons", "method": {"name": "r²SCAN, by Fröhlich's model and Feynman's solution of it, from the band masses, the Born charges and the vibrations at Γ", "program": "dft", "known_error": "In our tests on six simple semiconductors and halides, the electrons' coupling lay within 20% of the value that follows from measurements in five (listed by Devreese, arXiv:cond-mat/0004497) and was half of it in CuCl (whose measured phonon we took from memory), and holes, edges of d or f bands and compounds of Pb, Bi or Po weren't tested."}, "notes": ["Masses are in electron masses, at the polar phonons' energy from each band edge, and α is the Fröhlich coupling. The model leaves out short-range forces, which can trap a carrier whatever its α.", "The remaining notes are on the crystal's structure and ground state.", "The gap of a halide in r²SCAN is typically 25 to 35% too narrow, by our tests."], "caution": "Some of these results are doubtful; see the notes after them.", "structure": {"cell": {"a": 8.436}, "sites": [["K", "8c", 0.25, 0.25, 0.25], ["Na", "4a", 0, 0, 0], ["Sc", "4b", 0.5, 0.5, 0.5], ["F", "24e", 0.2622, 0, 0]], "relaxed_in": "r²SCAN", "starting_structure": "a measured one from the Crystallography Open Database"}, "values": {"electron_frohlich_coupling": null, "electron_polaron_binding_meV": null, "electron_polaron_mass_m_e": null, "hole_frohlich_coupling": null, "hole_polaron_binding_meV": null, "hole_polaron_mass_m_e": null, "mean_longitudinal_polar_phonon_meV": null}, "ground_state": {"method": "r²SCAN", "program": "dft", "energy_above_hull_meV_per_atom": 0, "magnetic_order": "none"}, "notes_on_the_results": {"notes": ["A vibration at Γ is imaginary, at 66i cm⁻¹, so the crystal would distort. That vibration's kinetic energy is 100% F.", "ε∞ is 2.03. What follows is for the undistorted crystal, and leaves out any vibration that stays imaginary with the long wave's own field. By the others, 1/ε∞ − 1/ε₀, as a mean over directions, is 0.405. The longitudinal polar modes that screen most lie between 18 and 72 meV. One mean stands for them only roughly. Of all this, only ε∞ counts as a value.", "Electrons, at Γ: the conductivity mass is 9.2, and α uses ⟨√m⟩² = 6.7, over 4 bands. Summed over the polar modes, α is 21.19, and with a mean phonon of 36 meV the length √(ħ/2mω) is 4.0 Å. The polaron is bound by 1830 meV, and its mass is 35000. The bands' mixing, which is left out, would make the polaron heavier. By direction and band, the masses run from about 0.56 to 20 or more, so one mass stands for them only roughly. The polaron's binding and mass are unsure, since so strongly coupled a carrier may well trap itself and hop, which a large polaron's model doesn't describe. None of these numbers for the electrons counts as a value, since the crystal would distort.", "Holes, at Γ: the conductivity mass is 4.7, and α uses ⟨√m⟩² = 5.3, over 3 bands. Summed over the polar modes, α is 18.80, and with a mean phonon of 36 meV the length √(ħ/2mω) is 4.5 Å. The polaron is bound by 1460 meV, and its mass is 15000. The bands' mixing, which is left out, would make the polaron heavier. By direction and band, the masses run from about 2.6 to 46 or more, so one mass stands for them only roughly. The polaron's binding and mass are unsure, since so strongly coupled a carrier may well trap itself and hop, which a large polaron's model doesn't describe. None of these numbers for the holes counts as a value, since the crystal would distort."]}, "run_times": {"this_property": ["r²SCAN DFPT Γ-point phonons, permittivity and Born charges with their ground state (10 atoms, 4×4×4 k-mesh, further k-points of its own for the field's response): 62 s on 4 vCPUs (Intel Xeon).", "r²SCAN single point with band energies (10 atoms, 4×4×4 k-mesh, bands at 49 k-points): 11 s on 4 vCPUs (Intel Xeon).", "Together these used 4.9 vCPU-minutes."]}}